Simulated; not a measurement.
{"material": "amorphous SiO₂/largely crystalline HfO₂ with an oxide layer of 75% Pb and 25% Sr", "family": "dipole layers between amorphous silica and largely crystalline hafnia", "design": {"dopant": "Pb", "codopant": "Sr", "share": 25}, "added_cations_1e14_per_cm2": {"Pb": 5.44, "Sr": 1.81}, "method": "Learned potentials made this structure. NEP89 quenched the two films, and PET-MAD relaxed them, and then, with every mass set to 25 u, melted the middle of the stack at 5000 K, held it at 3200 K for 4.5 ps, cooled it to 1400 K in 9 ps and then to 100 K, and relaxed it. r²SCAN at 500 eV (PAW, Γ point, dipole correction) then relaxed it for up to 12 steps, towards 0.12 eV/Å. Atoms tagged 0 stayed where the potentials put them, and those tagged 2 moved as one body. The undoped stacks' and crystalline oxides' values were calculated beforehand in the DFT code, with the same PAW files. A threshold shift is the vacuum step of a blank, which is the same stack with a layer of HfO₂, less this stack's.", "check_against_measurements": "This method missed its check: for six elements, differences between mean shifts were 0.32 V off, where 0.25 was allowed and predicting no change gives 0.44. That supports a large change's direction, and not its size. The other quantities are unchecked. No measured shift was compared for Pb. Measured with Sr alone, in other stacks: the most negative of five caps of unknown dose (Kirsch et al., Applied Physics Letters, 2008), whose shifts were 0.25 to 0.6 V in size (Sivasubramani et al., VLSI Symposium 2007).", "limits": "There is no silicon channel, gate metal or fixed charge, and the layer was put at the interface by hand. The potentials have no explicit long-range electrostatics. PET-MAD's energies favour large dipoles more than r²SCAN's do, so it probably exaggerates differences between layers. The slab's free faces can set its gap. The melt's height is fixed by an assumed volume for each oxide, which the added thickness mostly repeats.", "note": "This is one small glass. Its step scatters from glass to glass by 0.6 to 1.2 V, depending on the layer, so only the mean of many is a prediction. A state's shares are as the DFT code divides it among the atoms, and another division would give other shares.", "zero_of_the_shifts": "The blank only adds HfO₂ to HfO₂, which should shift nothing, yet its vacuum step lies 0.26 ± 0.05 V from that of the stack with no layer, for an unknown cause. So the zero of these shifts is unsure by about that much, and those from the blank were mostly more negative than the measured ones.", "threshold_shift_of_all_cells_V": {"mean": -1.01, "standard_error": 0.082, "cells": 128, "mean_from_the_stack_with_no_layer": -0.745}, "r2SCAN": {"vacuum_step_hafnia_less_silica_eV": -1.423, "slab_gap_eV": 2.866, "highest_filled_state_shares": {"O": 0.72, "Si": 0.02, "Hf": 0.02, "Sr": 0.0, "Pb": 0.24}, "lowest_empty_state_shares": {"O": 0.33, "Si": 0.02, "Hf": 0.01, "Sr": 0.08, "Pb": 0.56}, "threshold_shift_V": -0.438, "largest_force_left_eV_per_angstrom": 0.112, "dopants": {"Pb": {"effective_coordination_number": 3.02, "oxygen_bond_angstrom": 2.289, "share_of_its_oxygens_on_Si": 0.44, "share_of_its_oxygens_on_Hf": 0.56}, "Sr": {"effective_coordination_number": 5.39, "oxygen_bond_angstrom": 2.57, "share_of_its_oxygens_on_Si": 0.25, "share_of_its_oxygens_on_Hf": 0.75}}, "Si_O_Si_bridges": 44, "oxygens_on_one_Si": 8, "O_O_bonds": 0}, "structure_from_the_learned_potentials": {"cell_angstrom": [10.5, 10.5, 29.0], "elements": "O O O O Si O Si O O O O O Si O O Si Si Si O Si Si O O O Si O Si O O Si O O O Si O O O O O Si Si O O Si O O O O O Si Si O O O O O O Si Si O Si O O O Si Si O O Si O O Si O Hf Hf O O O O O O O O O O O O Hf O O Hf Hf O O O Hf Hf O O Hf O Hf Hf O Hf Hf Hf Hf O O Hf O Hf O O O O O O O O O O Hf O O O O Hf Hf Hf Hf O O O O Hf O Hf O O Hf O O O O Sr Sr Pb Pb O Pb O O Pb O O O Pb Pb", "tags": "0100111100100001010001101111000100100000111011001000101111110001101011012121122222111221122212221112111211211122221211112111212221121222222121111111111111111111", "positions_angstrom": [[7.958, 3.794, 7.37], [6.246, 8.369, 9.692], [5.118, 6.359, 5.07], [9.864, 5.05, 5.819], [2.934, 9.483, 9.376], [0.814, 3.422, 9.63], [3.913, 3.115, 10.495], [5.73, 9.84, 14.248], [9.252, 0.925, 7.522], [0.346, 1.408, 5.388], [4.773, 4.256, 11.284], [6.62, 9.999, 7.384], [1.799, 3.466, 8.333], [5.679, 4.941, 7.159], [5.818, 0.955, 5.211], [1.299, 8.827, 13.238], [1.825, 1.175, 6.066], [6.515, 0.681, 13.784], [1.164, 7.209, 6.277], [4.845, 2.131, 5.762], [5.746, 4.946, 5.526], [6.411, 3.966, 9.365], [5.005, 1.865, 10.413], [1.703, 10.051, 6.072], [1.35, 4.138, 11.014], [8.072, 0.539, 14.309], [7.102, 7.467, 10.8], [6.601, 5.934, 11.226], [5.318, 7.782, 7.4], [0.31, 5.913, 6.851], [3.46, 8.271, 5.725], [2.606, 3.142, 11.466], [8.858, 8.914, 8.551], [5.643, 9.071, 8.333], [2.997, 8.212, 10.439], [2.117, 8.838, 8.15], [7.311, 4.863, 5.061], [4.976, 3.59, 5.01], [1.847, 2.175, 7.354], [2.095, 8.552, 6.552], [9.586, 7.569, 9.129], [0.686, 9.628, 11.966], [7.518, 0.857, 9.656], [9.296, 1.217, 5.892], [7.192, 3.075, 11.439], [3.325, 3.496, 9.006], [4.357, 10.012, 8.651], [9.771, 6.56, 7.876], [8.507, 6.994, 10.16], [6.4, 3.652, 7.843], [5.002, 7.804, 5.8], [8.697, 2.614, 5.316], [0.468, 7.674, 9.971], [8.28, 0.032, 5.342], [10.038, 0.252, 9.893], [6.596, 0.661, 12.137], [2.0, 5.616, 10.616], [8.83, 0.08, 8.859], [6.584, 1.572, 10.829], [0.179, 8.841, 14.39], [6.719, 10.214, 5.747], [3.318, 1.574, 5.488], [5.481, 2.404, 7.272], [0.48, 1.666, 11.855], [0.736, 0.374, 10.958], [8.514, 4.124, 5.874], [2.16, 0.229, 10.094], [6.064, 8.851, 5.122], [6.318, 4.408, 10.889], [7.127, 8.268, 12.165], [1.253, 4.799, 7.583], [1.737, 7.196, 10.876], [6.264, 2.352, 22.166], [0.167, 9.268, 19.472], [7.729, 2.349, 23.559], [1.586, 7.364, 12.495], [9.926, 7.572, 20.272], [1.011, 5.852, 22.17], [1.011, 9.356, 22.166], [1.014, 2.355, 22.176], [8.987, 9.365, 21.969], [3.775, 7.606, 23.925], [3.271, 1.62, 15.921], [5.888, 2.088, 14.298], [9.944, 5.66, 18.168], [6.581, 4.097, 23.988], [3.738, 9.366, 21.97], [3.643, 5.77, 19.864], [5.105, 0.554, 20.277], [3.773, 4.104, 23.936], [5.151, 7.6, 22.46], [7.734, 5.849, 23.558], [4.973, 4.191, 20.327], [1.336, 7.604, 23.978], [8.989, 2.353, 21.977], [5.145, 0.602, 22.458], [3.683, 2.252, 19.827], [4.623, 7.539, 20.281], [6.253, 0.856, 16.676], [10.395, 0.605, 22.461], [4.649, 9.253, 18.068], [6.28, 0.206, 18.515], [0.904, 4.334, 18.351], [6.586, 7.6, 23.984], [8.916, 5.813, 19.825], [5.073, 2.409, 16.117], [7.734, 9.354, 23.555], [6.278, 4.26, 18.647], [10.249, 2.684, 18.072], [4.16, 4.296, 15.514], [2.483, 5.852, 23.555], [6.261, 9.351, 22.17], [2.482, 2.353, 23.564], [9.021, 4.104, 23.932], [2.479, 3.823, 19.616], [1.33, 0.602, 23.988], [1.665, 4.423, 16.485], [2.677, 0.671, 19.312], [7.266, 9.044, 18.392], [7.401, 7.091, 16.256], [9.02, 0.601, 23.934], [1.96, 8.546, 19.635], [10.305, 4.178, 20.326], [6.157, 7.542, 17.67], [6.578, 0.602, 23.984], [6.715, 3.824, 16.707], [3.772, 0.605, 23.932], [1.333, 4.106, 23.99], [10.398, 7.605, 22.457], [9.274, 2.339, 19.802], [3.667, 9.405, 19.841], [10.397, 4.101, 22.464], [10.286, 0.611, 20.303], [8.988, 5.855, 21.972], [9.026, 7.606, 23.926], [3.741, 5.85, 21.972], [2.482, 9.357, 23.554], [3.738, 2.357, 21.978], [5.146, 4.098, 22.464], [2.132, 7.349, 15.96], [6.262, 5.848, 22.173], [3.218, 5.898, 16.619], [7.131, 6.204, 18.935], [2.262, 6.062, 18.465], [7.858, 1.384, 18.815], [4.973, 2.56, 18.295], [2.583, 9.751, 16.337], [8.512, 1.777, 16.433], [4.549, 8.188, 13.456], [9.467, 2.798, 12.82], [0.234, 4.393, 12.122], [8.214, 8.722, 14.135], [2.702, 9.412, 13.819], [4.794, 5.72, 18.143], [2.284, 3.172, 14.687], [0.164, 9.312, 17.545], [4.827, 7.057, 15.925], [7.859, 3.916, 19.768], [6.355, 5.521, 15.024], [10.409, 7.383, 16.277]]}, "structure_after_r2SCAN": {"cell_angstrom": [10.5, 10.5, 29.0], "elements": "O O O O Si O Si O O O O O Si O O Si Si Si O Si Si O O O Si O Si O O Si O O O Si O O O O O Si Si O O Si O O O O O Si Si O O O O O O Si Si O Si O O O Si Si O O Si O O Si O Hf Hf O O O O O O O O O O O O Hf O O Hf Hf O O O Hf Hf O O Hf O Hf Hf O Hf Hf Hf Hf O O Hf O Hf O O O O O O O O O O Hf O O O O Hf Hf Hf Hf O O O O Hf O Hf O O Hf O O O O Sr Sr Pb Pb O Pb O O Pb O O O Pb Pb", "tags": "0100111100100001010001101111000100100000111011001000101111110001101011012121122222111221122212221112111211211122221211112111212221121222222121111111111111111111", "positions_angstrom": [[7.958, 3.794, 7.37], [6.245, 8.354, 9.696], [5.118, 6.359, 5.07], [9.864, 5.05, 5.819], [2.942, 9.451, 9.385], [0.793, 3.371, 9.605], [3.892, 3.101, 10.478], [5.752, 9.492, 14.07], [9.252, 0.925, 7.522], [0.346, 1.408, 5.388], [4.758, 4.225, 11.28], [6.62, 9.999, 7.384], [1.799, 3.466, 8.333], [5.679, 4.941, 7.159], [5.818, 0.955, 5.211], [1.269, 8.67, 13.266], [1.825, 1.175, 6.066], [6.477, 0.366, 13.602], [1.164, 7.209, 6.277], [4.845, 2.131, 5.762], [5.746, 4.946, 5.526], [6.424, 3.929, 9.37], [4.969, 1.848, 10.365], [1.703, 10.051, 6.072], [1.312, 4.095, 10.988], [8.043, 0.282, 14.093], [7.118, 7.41, 10.766], [6.595, 5.887, 11.212], [5.318, 7.782, 7.4], [0.31, 5.913, 6.851], [3.46, 8.271, 5.725], [2.582, 3.118, 11.443], [8.858, 8.914, 8.551], [5.643, 9.071, 8.333], [3.001, 8.144, 10.408], [2.117, 8.838, 8.15], [7.311, 4.863, 5.061], [4.976, 3.59, 5.01], [1.847, 2.175, 7.354], [2.095, 8.552, 6.552], [9.574, 7.564, 9.117], [0.687, 9.601, 12.067], [7.526, 0.87, 9.608], [9.296, 1.217, 5.892], [7.139, 2.993, 11.454], [3.319, 3.511, 8.996], [4.357, 10.012, 8.651], [9.771, 6.56, 7.876], [8.489, 6.909, 10.084], [6.4, 3.652, 7.843], [5.002, 7.804, 5.8], [8.697, 2.614, 5.316], [0.449, 7.688, 9.966], [8.28, 0.032, 5.342], [10.036, 0.194, 9.921], [6.497, 0.474, 11.97], [1.957, 5.564, 10.549], [8.839, 0.078, 8.861], [6.542, 1.519, 10.774], [0.167, 8.565, 14.428], [6.719, 10.214, 5.747], [3.318, 1.574, 5.488], [5.481, 2.404, 7.272], [0.473, 1.625, 11.856], [0.726, 0.302, 10.999], [8.514, 4.124, 5.874], [2.155, 0.16, 10.145], [6.064, 8.851, 5.122], [6.31, 4.356, 10.896], [7.276, 8.185, 12.131], [1.253, 4.799, 7.583], [1.723, 7.144, 10.822], [6.292, 1.646, 22.031], [0.167, 8.561, 19.386], [7.756, 1.643, 23.424], [1.554, 7.266, 12.435], [9.989, 6.847, 20.169], [1.038, 5.146, 22.034], [1.039, 8.65, 22.031], [1.041, 1.649, 22.041], [9.014, 8.659, 21.833], [3.803, 6.9, 23.79], [3.237, 1.093, 15.912], [5.77, 1.701, 14.182], [9.99, 5.018, 18.022], [6.609, 3.391, 23.853], [3.766, 8.66, 21.834], [3.681, 5.078, 19.733], [5.142, -0.14, 20.141], [3.801, 3.398, 23.8], [5.179, 6.894, 22.324], [7.761, 5.143, 23.422], [5.015, 3.506, 20.203], [1.364, 6.899, 23.843], [9.017, 1.647, 21.842], [5.173, -0.104, 22.323], [3.718, 1.56, 19.691], [4.66, 6.852, 20.153], [6.28, 0.277, 16.51], [10.423, -0.101, 22.326], [4.71, 8.577, 17.936], [6.31, -0.434, 18.326], [0.947, 3.685, 18.205], [6.614, 6.894, 23.849], [8.967, 5.115, 19.688], [5.053, 1.847, 16.048], [7.761, 8.648, 23.42], [6.319, 3.625, 18.542], [10.308, 2.019, 17.918], [4.182, 3.742, 15.438], [2.511, 5.146, 23.42], [6.288, 8.645, 22.034], [2.51, 1.647, 23.428], [9.048, 3.398, 23.797], [2.531, 3.138, 19.452], [1.357, -0.104, 23.852], [1.676, 3.862, 16.334], [2.761, -0.006, 19.068], [7.322, 8.421, 18.173], [7.469, 6.355, 16.159], [9.048, -0.105, 23.798], [1.995, 7.925, 19.477], [10.364, 3.493, 20.179], [6.222, 6.879, 17.545], [6.606, -0.104, 23.849], [6.738, 3.208, 16.605], [3.799, -0.101, 23.796], [1.36, 3.4, 23.855], [10.426, 6.899, 22.321], [9.336, 1.643, 19.652], [3.734, 8.713, 19.7], [10.425, 3.396, 22.329], [10.337, -0.074, 20.174], [9.016, 5.149, 21.837], [9.053, 6.9, 23.79], [3.768, 5.144, 21.837], [2.51, 8.651, 23.418], [3.766, 1.651, 21.842], [5.173, 3.392, 22.328], [2.171, 6.822, 15.856], [6.29, 5.142, 22.038], [3.233, 5.345, 16.505], [7.174, 5.547, 18.848], [2.291, 5.417, 18.36], [7.903, 0.708, 18.683], [5.041, 1.89, 18.199], [2.42, 9.278, 16.427], [8.503, 1.299, 16.307], [4.452, 7.861, 13.451], [9.457, 2.747, 12.818], [0.183, 4.346, 12.082], [8.149, 8.465, 14.154], [2.688, 9.166, 13.891], [4.825, 5.068, 18.02], [2.34, 2.599, 14.557], [0.106, 8.589, 17.474], [4.878, 6.479, 15.828], [7.926, 3.232, 19.603], [6.348, 4.915, 14.87], [10.413, 6.769, 16.074]]}, "run_times": ["melt and quench of 2 cells with the learned potential PET-MAD, 64 runs (160 atoms): 2,044 to 4,398 s each on 4 vCPUs (AMD EPYC, Intel Xeon).", "r²SCAN relaxation, 128 runs (160 atoms): 132 to 1,260 s each on 16 vCPUs (AMD EPYC, Intel Xeon).", "HSE06 single point, 4 runs (160 atoms): 402 to 963 s each on 16 vCPUs (AMD EPYC, Intel Xeon)."]}